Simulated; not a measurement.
{"formula": "PrRh3B2", "space_group": "P6/mmm", "property": "electron–phonon coupling and superconductivity", "method": {"name": "Harmonic phonons and their coupling to the electrons by linear response in r²SCAN, without spin–orbit coupling, and then the isotropic Eliashberg equations, with an assumed μ* of 0.13, the conventional value (arXiv:cond-mat/9604124), which we take at the phonons' root mean square energy", "program": "our DFT code", "known_error": "In our tests on 39 superconductors it gave 0.3 to 5.5 times the measured transition temperature, and typically 1.3 times, on 20 its λ was typically 1.5 times the value inferred from experiment, and a few metals that hardly superconduct, or don't, got transitions of up to 12 K, but no crystal in those tests has 4f moments."}, "notes": ["The mesh of phonons stands for a supercell 13 Å wide. The electrons' smearing of 0.4 eV, with which the phonons were calculated, can hide a weak charge-density wave. For the sums over the Fermi surface, the phonons and their coupling were interpolated onto a much denser mesh.", "The 4f moments of Pr, which would break the pairs and could remove any transition, are left out.", "Our own script gets the gap at 0 K, which is Δ and not 2Δ, from the isotropic transition by Mitrović's fit, the coherence length from that gap, and the penetration depth from λ and the plasma energy, as means over directions for a crystal without defects.", "The remaining notes are on the crystal's structure and ground state.", "Pr is calculated as trivalent, with its 4f electrons held in the core, so their moment and levels are left out. Its PAW file is pslibrary's, regenerated with an added f projector that was set by agreement with VASP."], "structure": {"cell": {"a": 5.483, "c": 3.119}, "sites": [["Pr", "1a", 0, 0, 0], ["Rh", "3g", 0.5, 0, 0.5], ["B", "2c", "1/3", "2/3", 0]], "relaxed_in": "r²SCAN", "starting_structure": "a measured one from the Crystallography Open Database"}, "values": {"electron_phonon_coupling_lambda": 0.83, "lambda_by_the_element_that_moves": {"Pr": 0.24, "Rh": 0.48, "B": 0.11}, "three_lowest_branches_share_of_lambda_percent": 42, "most_strongly_coupled_share_of_the_zone_that_gives_half_of_lambda_percent": 38, "superconducting_temperature_without_4f_moments_K": 6.5, "superconducting_temperature_at_other_mu_star_without_4f_moments_K": {"0.10": 8.2, "0.16": 5.0}, "superconducting_temperature_anisotropic_without_4f_moments_K": 8.0, "superconducting_temperature_by_mcmillans_formula_without_4f_moments_K": 7.1, "superconducting_temperature_by_allen_and_dynes_formula_without_4f_moments_K": 7.4, "superconducting_gap_without_4f_moments_meV": 1.0, "gap_spread_without_4f_moments_percent": 73, "london_penetration_depth_without_4f_moments_nm": 54, "coherence_length_without_4f_moments_nm": 54, "sommerfeld_coefficient_with_phonon_enhancement_mJ_per_K2_per_mol_of_formula_units": 14, "states_of_both_spins_at_fermi_level_per_eV_per_atom": 0.54, "plasma_energy_eV": 5.0, "root_mean_square_fermi_speed_1e6_m_per_s": 0.49, "coupling_weighted_logarithmic_mean_phonon_energy_meV": 15, "coupling_weighted_root_mean_square_phonon_energy_meV": 23, "lambda_times_mean_square_phonon_energy_meV2": 440, "phonon_energy_below_which_half_of_lambda_lies_meV": 13, "highest_phonon_energy_meV": 77}, "ground_state": {"method": "r²SCAN", "program": "our DFT code", "energy_above_hull_meV_per_atom": 18, "magnetic_order_without_4f_moments": "none"}, "notes_on_the_results": {"notes": ["The anisotropic transition temperature is from equations that let the gap vary over the Fermi surface, and follow the density of states away from the Fermi level. At a quarter of that temperature, the middle 90% of the states at the Fermi level have gaps of 0.85 to 1.71 meV, a spread of 73% of their mean.", "With an eighth of the points on the mesh for the Fermi surface, λ comes out within 1%, and the transition within 0.1 K. The density of states on the mesh for the Fermi surface is 6% above the converged one, so λ is probably about as much too high. The figure that is given for the states at the Fermi level is the converged one, and not the mesh's. The phonons' own mesh wasn't refined. At q = (0.5, 0, 0) and q = (0.5, 0, 0.5) in the reciprocal axes of the cell that is given, where a distortion would double the primitive cell, the phonons are merely interpolated, so an instability there could be missed."]}, "run_times": {"this_property": ["Our DFT code, r²SCAN single point, 2 runs (6 atoms): 5 s (200 k-points) and 10 s (1,296 k-points) on 4 vCPUs (AMD EPYC).", "Our DFT code, r²SCAN relaxation (6 atoms, 588 k-points, 5 steps): 11 s on 4 vCPUs (AMD EPYC).", "Our DFT code, r²SCAN DFPT electron–phonon coupling with its ground state, Boltzmann resistivity and Eliashberg equations (6 atoms, 972 k-points, 36-point q-mesh, 18,432-point fine k- and q-mesh): 6.5 min on 60 vCPUs (Intel Xeon).", "Together these used 6.6 vCPU-hours."]}}